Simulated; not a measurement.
{"material": "Ba on diamond(110)", "family": "contacts to diamond", "design": {"semiconductor": "diamond", "face": "(110)", "contact": "Ba", "termination": null}, "name": "Ba on diamond(110)", "semiconductor": "diamond", "semiconductor_face": "(110)", "contact": "Ba", "contact_structure": "bcc", "contact_space_group": "Im-3m", "spin": "none, so any magnetic order is left out", "terminating_element": null, "segregated_element": null, "method": "Periodic cells of alternating semiconductor and contact, each with two interfaces and its own orientation of the contact, which takes the strain. The learned potential PET-MAD chose each cell's endings and arrangement. Our DFT code then relaxed all but the semiconductor's middle in r²SCAN (PAW, 480 eV). A barrier joins r²SCAN's Fermi level to the bulk's HSE06 band edges through the electrostatic potential in that middle, with spin–orbit coupling in the valence edge. It and the interface energy are means of the cell's two interfaces. The interface energy is against the bulk semiconductor and the strained contact, whose strain energy is the learned potential's, at the chemical potentials given, which are in the middle of any range that is left free, and against the pure element for any added atoms. That with no reservoir has each cell at the potentials that favour it least, of those that the two crystals allow. A relaxation has settled once its forces are under 0.12 eV/Å and the next step promises under 0.03 eV, or once they are under 0.35 eV/Å and two steps have gained under 0.03 eV.", "check_against_measurements": {"summary": "This method failed its comparison with measurements on such contacts. Against published hole barriers of 38 contacts on bare or terminated diamond, it was 0.62 eV off (root mean square), and 0.31 eV too high on average. The difference between two contacts or terminations was 0.66 eV off, which ties with the 0.67 eV of predicting none. Compounds and interface energies are unchecked. That comparison came before terminated faces were made to keep their order, and a rerun of most of those cases was no better. The calculated gap is 5.30 eV, against a measured 5.47 (as quoted by Baumann and Nemanich, Journal of Applied Physics 83, 2072, 1998). So these values are this method's, and aren't known to be a real contact's.", "properties": {}}, "notes": ["every interface is clean and at 0 K; the search lets the outer 3 to 4 Å of each crystal mix, which for a reactive metal can take up most or all of the contact, as that may be only 11 Å thick", "the search is short and can miss the lowest arrangement, and the barriers have no image lowering or band bending", "the k-mesh is shifted to leave out the zone's centre, so states at a band's very edge aren't sampled; a negative barrier means that the Fermi level lies in the band, and its size is rough", "VASP supplied the band edges' small steps from the k-mesh to the true extrema, and the spin–orbit shift"], "electron_barrier_eV": 3.84, "hole_barrier_eV": 1.46, "hse06_band_gap_eV": 5.3, "interface_energy_J_per_m2": 3.61, "interface_energy_with_no_reservoir_J_per_m2": 3.61, "values_are": "means over the cells", "cells_without_a_result": 0, "barrier_standard_error_eV": 0.1, "barrier_standard_error_is": "from the 0.14 eV by which such a contact's cells usually scatter", "chemical_potentials_against_the_elements_eV": {"C": 0.0, "Ba": 0.0}, "cells": [{"contact_face": "(110)", "contact_strains_percent": [-0.6, -0.6], "area_angstrom2": 53.8, "formula": "C144Ba17", "electron_barrier_eV": 3.83, "hole_barrier_eV": 1.47, "interface_energy_J_per_m2": 3.55, "k_mesh": [6, 2, 1], "largest_force_eV_per_angstrom": 0.22, "relaxation_settled": true, "thickest_mixed_layer_angstrom": 0.0, "contact_atoms": 17, "contact_atoms_over_3.6_angstrom_from_the_semiconductors": 9, "structure_from_the_learned_potential": {"lattice_angstrom": [[2.518, 3.561, 0.0], [-10.071, 7.121, 0.0], [6.145, -1.796, 32.916]], "species": ["Ba", "Ba", "Ba", "Ba", "C", "C", "C", "C", "C", "C", "C", "C", "C", "C", "C", "C", "C", "C", "C", "C", "C", "C", "C", "C", "C", "C", "C", "C", "C", "C", "C", "C", "C", "C", "C", "C", "C", "C", "C", "C", "C", "C", "C", "C", "C", "C", "C", "C", "C", "C", "C", "C", "C", "C", "C", "C", "C", "C", "C", "C", "C", "C", "C", "C", "C", "C", "C", "C", "C", "C", "C", "C", "C", "C", "C", "C", "C", "C", "C", "C", "C", "C", "C", "C", "C", "C", "C", "C", "C", "C", "C", "C", "C", "C", "C", "C", "C", "C", "C", "C", "C", "C", "C", "C", "C", "C", "C", "C", "C", "C", "C", "C", "C", "C", "C", "C", "C", "C", "C", "C", "C", "C", "C", "C", "C", "C", "C", "C", "C", "C", "C", "C", "C", "C", "C", "C", "C", "C", "C", "C", "C", "C", "C", "C", "C", "C", "C", "C", "Ba", "Ba", "Ba", "Ba", "Ba", "Ba", "Ba", "Ba", "Ba", "Ba", "Ba", "Ba", "Ba"], "cartesian_positions_angstrom": [[-5.688, 7.518, -9.037], [-0.488, 4.018, -9.031], [-4.298, 4.004, -8.951], [-9.37, 7.555, -8.925], [-7.558, 6.198, -6.946], [-2.521, 2.635, -6.941], [-1.254, 1.813, -6.939], [-6.291, 5.378, -6.932], [-1.271, 5.415, -6.862], [-6.304, 8.977, -6.859], [-5.029, 6.149, -6.836], [0.005, 2.587, -6.833], [-2.526, 6.144, -6.797], [-7.56, 9.707, -6.79], [1.261, 1.87, -6.783], [-3.775, 5.431, -6.784], [-3.785, 8.002, -5.692], [-2.513, 3.568, -5.693], [-7.546, 7.13, -5.691], [1.248, 4.441, -5.687], [-1.259, 4.428, -5.682], [-6.292, 7.99, -5.682], [-0.007, 3.587, -5.677], [-5.041, 7.148, -5.678], [-5.041, 3.597, -5.67], [-0.006, 0.038, -5.664], [-3.775, 4.411, -5.665], [-8.809, 7.972, -5.662], [-7.551, 6.23, -4.416], [-1.261, 1.782, -4.415], [-6.297, 5.341, -4.415], [-1.26, 5.34, -4.409], [-2.517, 2.67, -4.415], [-2.52, 6.231, -4.4], [-6.293, 8.899, -4.407], [-7.554, 9.79, -4.398], [-3.776, 5.341, -4.398], [-0.001, 2.672, -4.403], [-5.038, 6.232, -4.405], [1.261, 1.781, -4.398], [-7.553, 7.121, -3.147], [-6.294, 8.011, -3.147], [-2.518, 7.121, -3.147], [-3.777, 4.451, -3.147], [-5.036, 7.121, -3.147], [-3.777, 8.011, -3.147], [-2.518, 3.561, -3.147], [-1.259, 4.451, -3.147], [-7.553, 10.682, -3.147], [-8.812, 8.011, -3.147], [0.0, 3.561, -3.147], [-1.259, 0.89, -3.147], [-6.294, 8.902, -1.888], [-7.553, 6.231, -1.888], [-3.777, 5.341, -1.888], [-2.518, 6.231, -1.888], [-6.294, 5.341, -1.888], [-5.036, 6.231, -1.888], [-1.259, 5.341, -1.888], [-2.518, 2.67, -1.888], [-8.812, 8.902, -1.888], [-7.553, 9.792, -1.888], [-1.259, 1.78, -1.888], [0.0, 2.67, -1.888], [-7.553, 7.121, -0.629], [-6.294, 8.011, -0.629], [-2.518, 7.121, -0.629], [-3.777, 4.451, -0.629], [-5.036, 7.121, -0.629], [-3.777, 8.011, -0.629], [-2.518, 3.561, -0.629], [-1.259, 4.451, -0.629], [-7.553, 10.682, -0.629], [-8.812, 8.011, -0.629], [0.0, 3.561, -0.629], [1.259, 4.451, -0.629], [-6.294, 8.902, 0.629], [-7.553, 6.231, 0.629], [-3.777, 5.341, 0.629], [-2.518, 6.231, 0.629], [-6.294, 5.341, 0.629], [-5.036, 6.231, 0.629], [-1.259, 5.341, 0.629], [-2.518, 2.67, 0.629], [-8.812, 8.902, 0.629], [-7.553, 9.792, 0.629], [-1.259, 1.78, 0.629], [0.0, 2.67, 0.629], [-7.553, 7.121, 1.888], [-6.294, 8.011, 1.888], [-2.518, 7.121, 1.888], [-3.777, 4.451, 1.888], [-5.036, 7.121, 1.888], [-3.777, 8.011, 1.888], [-2.518, 3.561, 1.888], [-1.259, 4.451, 1.888], [-7.553, 10.682, 1.888], [-8.812, 8.011, 1.888], [0.0, 3.561, 1.888], [1.259, 4.451, 1.888], [-6.294, 8.902, 3.147], [-7.553, 6.231, 3.147], [-3.777, 5.341, 3.147], [-2.518, 6.231, 3.147], [-6.294, 5.341, 3.147], [-5.036, 6.231, 3.147], [-1.259, 5.341, 3.147], [-2.518, 2.67, 3.147], [-8.812, 8.902, 3.147], [-7.553, 9.792, 3.147], [-1.259, 1.78, 3.147], [0.0, 2.67, 3.147], [0.0, 0.002, 4.398], [-5.033, 3.561, 4.397], [-3.778, 4.45, 4.398], [-8.813, 8.011, 4.4], [-7.553, 7.12, 4.408], [-2.517, 3.559, 4.407], [-3.777, 8.013, 4.405], [1.256, 4.453, 4.405], [-6.291, 8.009, 4.416], [-5.036, 7.122, 4.416], [-0.002, 3.56, 4.416], [-1.256, 4.45, 4.415], [-2.513, 6.193, 5.662], [-7.55, 9.753, 5.664], [-3.779, 5.378, 5.664], [1.255, 1.817, 5.668], [-7.547, 6.21, 5.682], [-1.265, 1.803, 5.681], [-2.513, 2.648, 5.679], [-6.296, 5.367, 5.679], [-5.041, 6.225, 5.691], [-6.285, 8.912, 5.691], [-1.25, 5.349, 5.69], [-0.01, 2.66, 5.692], [0.003, 0.091, 6.778], [-8.818, 7.925, 6.801], [-3.78, 4.366, 6.793], [-5.028, 3.649, 6.782], [1.266, 4.367, 6.842], [-3.764, 7.932, 6.843], [-2.528, 3.634, 6.855], [-7.563, 7.197, 6.859], [-6.295, 7.977, 6.936], [-0.0, 3.596, 6.933], [-1.266, 4.418, 6.942], [-5.027, 7.157, 6.942], [-8.103, 9.364, 8.947], [-3.109, 5.786, 8.924], [-1.95, 2.178, 9.032], [-6.803, 5.816, 9.032], [-6.165, 8.558, 13.042], [-4.374, 3.995, 12.835], [-0.077, 2.978, 13.04], [-5.253, 6.239, 16.473], [-1.032, 5.307, 16.477], [-9.447, 7.549, 16.481], [-4.451, 3.976, 20.11], [-0.146, 2.987, 19.913], [-6.246, 8.528, 19.908]]}, "structure_relaxed_in_r2scan": {"lattice_angstrom": [[2.518, 3.561, 0.0], [-10.071, 7.121, 0.0], [5.837, -1.68, 33.345]], "species": ["Ba", "Ba", "Ba", "Ba", "C", "C", "C", "C", "C", "C", "C", "C", "C", "C", "C", "C", "C", "C", "C", "C", "C", "C", "C", "C", "C", "C", "C", "C", "C", "C", "C", "C", "C", "C", "C", "C", "C", "C", "C", "C", "C", "C", "C", "C", "C", "C", "C", "C", "C", "C", "C", "C", "C", "C", "C", "C", "C", "C", "C", "C", "C", "C", "C", "C", "C", "C", "C", "C", "C", "C", "C", "C", "C", "C", "C", "C", "C", "C", "C", "C", "C", "C", "C", "C", "C", "C", "C", "C", "C", "C", "C", "C", "C", "C", "C", "C", "C", "C", "C", "C", "C", "C", "C", "C", "C", "C", "C", "C", "C", "C", "C", "C", "C", "C", "C", "C", "C", "C", "C", "C", "C", "C", "C", "C", "C", "C", "C", "C", "C", "C", "C", "C", "C", "C", "C", "C", "C", "C", "C", "C", "C", "C", "C", "C", "C", "C", "C", "C", "Ba", "Ba", "Ba", "Ba", "Ba", "Ba", "Ba", "Ba", "Ba", "Ba", "Ba", "Ba", "Ba"], "cartesian_positions_angstrom": [[-5.043, 7.547, -8.96], [0.02, 4.018, -8.954], [-3.764, 3.997, -8.953], [-8.826, 7.576, -8.954], [-7.543, 6.163, -6.882], [-2.514, 2.605, -6.882], [-1.248, 1.835, -6.857], [-6.287, 5.389, -6.856], [-1.272, 5.402, -6.887], [-6.302, 8.967, -6.887], [-5.038, 6.136, -6.778], [0.0, 2.573, -6.784], [-2.53, 6.176, -6.861], [-7.562, 9.74, -6.859], [1.258, 1.876, -6.788], [-3.782, 5.44, -6.782], [-3.779, 7.991, -5.674], [-2.516, 3.572, -5.685], [-7.548, 7.134, -5.689], [1.26, 4.429, -5.677], [-1.267, 4.439, -5.687], [-6.3, 8.001, -5.688], [-0.007, 3.592, -5.672], [-5.042, 7.154, -5.667], [-5.039, 3.579, -5.676], [-0.001, 0.018, -5.679], [-3.775, 4.422, -5.673], [-8.808, 7.983, -5.671], [-7.551, 6.226, -4.411], [-1.26, 1.785, -4.404], [-6.294, 5.343, -4.405], [-1.262, 5.344, -4.41], [-2.518, 2.664, -4.41], [-2.517, 6.225, -4.404], [-6.295, 8.904, -4.412], [-7.553, 9.788, -4.404], [-3.775, 5.346, -4.396], [-0.003, 2.667, -4.401], [-5.038, 6.228, -4.397], [1.257, 1.784, -4.398], [-7.553, 7.121, -3.147], [-6.294, 8.011, -3.147], [-2.518, 7.121, -3.147], [-3.777, 4.451, -3.147], [-5.036, 7.121, -3.147], [-3.777, 8.011, -3.147], [-2.518, 3.561, -3.147], [-1.259, 4.451, -3.147], [-7.553, 10.682, -3.147], [-8.812, 8.011, -3.147], [0.0, 3.561, -3.147], [-1.259, 0.89, -3.147], [-6.294, 8.902, -1.888], [-7.553, 6.231, -1.888], [-3.777, 5.341, -1.888], [-2.518, 6.231, -1.888], [-6.294, 5.341, -1.888], [-5.036, 6.231, -1.888], [-1.259, 5.341, -1.888], [-2.518, 2.67, -1.888], [-8.812, 8.902, -1.888], [-7.553, 9.792, -1.888], [-1.259, 1.78, -1.888], [0.0, 2.67, -1.888], [-7.553, 7.121, -0.629], [-6.294, 8.011, -0.629], [-2.518, 7.121, -0.629], [-3.777, 4.451, -0.629], [-5.036, 7.121, -0.629], [-3.777, 8.011, -0.629], [-2.518, 3.561, -0.629], [-1.259, 4.451, -0.629], [-7.553, 10.682, -0.629], [-8.812, 8.011, -0.629], [0.0, 3.561, -0.629], [1.259, 4.451, -0.629], [-6.294, 8.902, 0.629], [-7.553, 6.231, 0.629], [-3.777, 5.341, 0.629], [-2.518, 6.231, 0.629], [-6.294, 5.341, 0.629], [-5.036, 6.231, 0.629], [-1.259, 5.341, 0.629], [-2.518, 2.67, 0.629], [-8.812, 8.902, 0.629], [-7.553, 9.792, 0.629], [-1.259, 1.78, 0.629], [0.0, 2.67, 0.629], [-7.553, 7.121, 1.888], [-6.294, 8.011, 1.888], [-2.518, 7.121, 1.888], [-3.777, 4.451, 1.888], [-5.036, 7.121, 1.888], [-3.777, 8.011, 1.888], [-2.518, 3.561, 1.888], [-1.259, 4.451, 1.888], [-7.553, 10.682, 1.888], [-8.812, 8.011, 1.888], [0.0, 3.561, 1.888], [1.259, 4.451, 1.888], [-6.294, 8.902, 3.147], [-7.553, 6.231, 3.147], [-3.777, 5.341, 3.147], [-2.518, 6.231, 3.147], [-6.294, 5.341, 3.147], [-5.036, 6.231, 3.147], [-1.259, 5.341, 3.147], [-2.518, 2.67, 3.147], [-8.812, 8.902, 3.147], [-7.553, 9.792, 3.147], [-1.259, 1.78, 3.147], [0.0, 2.67, 3.147], [0.001, 0.004, 4.398], [-5.036, 3.563, 4.398], [-3.776, 4.446, 4.404], [-8.812, 8.006, 4.405], [-7.554, 7.125, 4.411], [-2.521, 3.563, 4.41], [-3.78, 8.008, 4.4], [1.255, 4.449, 4.399], [-6.292, 8.008, 4.411], [-5.036, 7.126, 4.405], [-0.0, 3.563, 4.405], [-1.258, 4.446, 4.411], [-2.513, 6.204, 5.67], [-7.549, 9.763, 5.673], [-3.778, 5.36, 5.675], [1.258, 1.8, 5.676], [-7.556, 6.221, 5.69], [-1.264, 1.811, 5.67], [-2.522, 2.66, 5.687], [-6.298, 5.371, 5.672], [-5.035, 6.208, 5.673], [-6.288, 8.916, 5.687], [-1.254, 5.354, 5.688], [0.0, 2.649, 5.674], [-0.003, 0.101, 6.78], [-8.823, 7.955, 6.857], [-3.785, 4.396, 6.854], [-5.036, 3.656, 6.785], [1.259, 4.354, 6.782], [-3.775, 7.911, 6.782], [-2.527, 3.628, 6.881], [-7.561, 7.19, 6.884], [-6.286, 7.95, 6.883], [0.009, 3.611, 6.851], [-1.251, 4.378, 6.882], [-5.026, 7.18, 6.851], [-7.567, 9.343, 8.947], [-2.542, 5.793, 8.956], [-1.28, 2.21, 8.95], [-6.301, 5.798, 8.956], [-6.007, 8.683, 12.969], [-4.294, 4.033, 12.998], [-0.101, 2.945, 13.04], [-5.161, 6.368, 16.694], [-0.978, 5.268, 16.65], [-9.4, 7.524, 16.606], [-4.328, 3.961, 20.368], [-0.108, 2.815, 20.229], [-6.028, 8.675, 20.351]]}}, {"contact_face": "(110)", "contact_strains_percent": [-0.6, -0.6], "area_angstrom2": 35.9, "formula": "C96Ba10", "electron_barrier_eV": 3.85, "hole_barrier_eV": 1.44, "interface_energy_J_per_m2": 3.67, "k_mesh": [6, 4, 1], "largest_force_eV_per_angstrom": 0.099, "relaxation_settled": true, "thickest_mixed_layer_angstrom": 0.0, "contact_atoms": 10, "contact_atoms_over_3.6_angstrom_from_the_semiconductors": 6, "structure_from_the_learned_potential": {"lattice_angstrom": [[5.035, 0.0, 0.0], [0.0, 7.121, 0.0], [-1.283, 1.789, 32.759]], "species": ["Ba", "Ba", "C", "C", "C", "C", "C", "C", "C", "C", "C", "C", "C", "C", "C", "C", "C", "C", "C", "C", "C", "C", "C", "C", "C", "C", "C", "C", "C", "C", "C", "C", "C", "C", "C", "C", "C", "C", "C", "C", "C", "C", "C", "C", "C", "C", "C", "C", "C", "C", "C", "C", "C", "C", "C", "C", "C", "C", "C", "C", "C", "C", "C", "C", "C", "C", "C", "C", "C", "C", "C", "C", "C", "C", "C", "C", "C", "C", "C", "C", "C", "C", "C", "C", "C", "C", "C", "C", "C", "C", "C", "C", "C", "C", "C", "C", "C", "C", "Ba", "Ba", "Ba", "Ba", "Ba", "Ba", "Ba", "Ba"], "cartesian_positions_angstrom": [[0.009, 0.39, -9.012], [2.526, 3.95, -9.014], [1.258, 1.856, -6.875], [3.776, 5.414, -6.876], [3.777, 1.856, -6.876], [1.259, 5.414, -6.876], [2.517, 6.145, -6.813], [-0.001, 2.588, -6.814], [2.518, 2.59, -6.8], [-0.001, 6.15, -6.798], [5.036, 3.595, -5.694], [2.518, 0.034, -5.695], [1.255, 0.866, -5.676], [3.772, 4.427, -5.676], [3.78, 0.866, -5.677], [1.263, 4.426, -5.677], [2.518, 3.582, -5.67], [0.0, 0.022, -5.669], [1.259, 5.342, -4.41], [3.777, 1.781, -4.41], [1.259, 1.781, -4.41], [3.775, 5.341, -4.409], [2.517, 6.231, -4.407], [0.0, 2.67, -4.406], [-0.001, 6.228, -4.395], [2.518, 2.669, -4.395], [0.0, 0.0, -3.147], [3.777, 4.451, -3.147], [0.0, 3.561, -3.147], [3.777, 0.89, -3.147], [2.518, 0.0, -3.147], [1.259, 4.451, -3.147], [2.518, 3.561, -3.147], [1.259, 0.89, -3.147], [1.259, 1.78, -1.888], [0.0, 6.231, -1.888], [1.259, 5.341, -1.888], [0.0, 2.67, -1.888], [3.777, 1.78, -1.888], [2.518, 6.231, -1.888], [3.777, 5.341, -1.888], [2.518, 2.67, -1.888], [2.518, 3.561, -0.629], [1.259, 0.89, -0.629], [2.518, 0.0, -0.629], [1.259, 4.451, -0.629], [0.0, 3.561, -0.629], [3.777, 0.89, -0.629], [0.0, 0.0, -0.629], [3.777, 4.451, -0.629], [3.777, 5.341, 0.629], [2.518, 2.67, 0.629], [3.777, 1.78, 0.629], [2.518, 6.231, 0.629], [1.259, 5.341, 0.629], [0.0, 2.67, 0.629], [1.259, 1.78, 0.629], [0.0, 6.231, 0.629], [0.0, 0.0, 1.888], [3.777, 4.451, 1.888], [0.0, 3.561, 1.888], [3.777, 0.89, 1.888], [2.518, 0.0, 1.888], [1.259, 4.451, 1.888], [2.518, 3.561, 1.888], [1.259, 0.89, 1.888], [1.259, 1.78, 3.147], [0.0, 6.231, 3.147], [1.259, 5.341, 3.147], [0.0, 2.67, 3.147], [3.777, 1.78, 3.147], [2.518, 6.231, 3.147], [3.777, 5.341, 3.147], [2.518, 2.67, 3.147], [1.26, 4.451, 4.399], [3.775, 0.888, 4.398], [3.778, 4.448, 4.407], [1.258, 0.889, 4.407], [2.516, 0.0, 4.411], [2.518, 3.56, 4.411], [-0.0, 0.0, 4.41], [5.038, 3.561, 4.41], [1.259, 5.364, 5.674], [3.776, 1.803, 5.672], [2.516, 6.208, 5.68], [2.521, 2.647, 5.681], [5.038, 6.208, 5.68], [5.031, 2.648, 5.68], [1.258, 1.814, 5.694], [3.777, 5.373, 5.693], [1.26, 4.371, 6.811], [3.776, 0.811, 6.81], [1.257, 0.811, 6.822], [3.777, 4.371, 6.822], [2.519, 3.637, 6.872], [2.516, 0.078, 6.871], [5.035, 0.077, 6.871], [5.035, 3.637, 6.872], [3.791, 2.183, 9.016], [1.273, 5.744, 9.015], [1.286, 1.282, 12.866], [3.804, 4.843, 12.867], [3.79, 1.256, 16.391], [1.274, 4.814, 16.391], [1.255, 1.281, 19.904], [3.771, 4.842, 19.905]]}, "structure_relaxed_in_r2scan": {"lattice_angstrom": [[5.035, 0.0, 0.0], [0.0, 7.121, 0.0], [-1.225, 1.643, 32.627]], "species": ["Ba", "Ba", "C", "C", "C", "C", "C", "C", "C", "C", "C", "C", "C", "C", "C", "C", "C", "C", "C", "C", "C", "C", "C", "C", "C", "C", "C", "C", "C", "C", "C", "C", "C", "C", "C", "C", "C", "C", "C", "C", "C", "C", "C", "C", "C", "C", "C", "C", "C", "C", "C", "C", "C", "C", "C", "C", "C", "C", "C", "C", "C", "C", "C", "C", "C", "C", "C", "C", "C", "C", "C", "C", "C", "C", "C", "C", "C", "C", "C", "C", "C", "C", "C", "C", "C", "C", "C", "C", "C", "C", "C", "C", "C", "C", "C", "C", "C", "C", "Ba", "Ba", "Ba", "Ba", "Ba", "Ba", "Ba", "Ba"], "cartesian_positions_angstrom": [[0.003, 0.4, -8.949], [2.522, 3.96, -8.951], [1.256, 1.859, -6.848], [3.773, 5.419, -6.848], [3.78, 1.858, -6.848], [1.263, 5.42, -6.849], [2.518, 6.15, -6.82], [-0.0, 2.588, -6.82], [2.518, 2.585, -6.779], [0.0, 6.144, -6.779], [5.036, 3.588, -5.695], [2.517, 0.029, -5.694], [1.257, 0.867, -5.683], [3.776, 4.427, -5.683], [3.778, 0.867, -5.683], [1.259, 4.428, -5.684], [2.517, 3.581, -5.664], [-0.0, 0.02, -5.665], [1.257, 5.344, -4.408], [3.775, 1.784, -4.407], [1.26, 1.784, -4.407], [3.779, 5.344, -4.407], [2.518, 6.226, -4.408], [0.0, 2.666, -4.409], [0.0, 6.23, -4.396], [2.517, 2.667, -4.394], [0.0, 0.0, -3.147], [3.777, 4.451, -3.147], [0.0, 3.561, -3.147], [3.777, 0.89, -3.147], [2.518, 0.0, -3.147], [1.259, 4.451, -3.147], [2.518, 3.561, -3.147], [1.259, 0.89, -3.147], [1.259, 1.78, -1.888], [0.0, 6.231, -1.888], [1.259, 5.341, -1.888], [0.0, 2.67, -1.888], [3.777, 1.78, -1.888], [2.518, 6.231, -1.888], [3.777, 5.341, -1.888], [2.518, 2.67, -1.888], [2.518, 3.561, -0.629], [1.259, 0.89, -0.629], [2.518, 0.0, -0.629], [1.259, 4.451, -0.629], [0.0, 3.561, -0.629], [3.777, 0.89, -0.629], [0.0, 0.0, -0.629], [3.777, 4.451, -0.629], [3.777, 5.341, 0.629], [2.518, 2.67, 0.629], [3.777, 1.78, 0.629], [2.518, 6.231, 0.629], [1.259, 5.341, 0.629], [0.0, 2.67, 0.629], [1.259, 1.78, 0.629], [0.0, 6.231, 0.629], [0.0, 0.0, 1.888], [3.777, 4.451, 1.888], [0.0, 3.561, 1.888], [3.777, 0.89, 1.888], [2.518, 0.0, 1.888], [1.259, 4.451, 1.888], [2.518, 3.561, 1.888], [1.259, 0.89, 1.888], [1.259, 1.78, 3.147], [0.0, 6.231, 3.147], [1.259, 5.341, 3.147], [0.0, 2.67, 3.147], [3.777, 1.78, 3.147], [2.518, 6.231, 3.147], [3.777, 5.341, 3.147], [2.518, 2.67, 3.147], [1.258, 4.448, 4.395], [3.777, 0.889, 4.396], [3.776, 4.447, 4.41], [1.259, 0.886, 4.41], [2.52, 0.004, 4.406], [2.516, 3.565, 4.406], [-0.002, 0.004, 4.406], [5.036, 3.564, 4.406], [1.258, 5.363, 5.664], [3.776, 1.802, 5.665], [2.516, 6.21, 5.683], [2.518, 2.649, 5.682], [5.035, 6.21, 5.683], [5.034, 2.649, 5.682], [1.258, 1.811, 5.694], [3.776, 5.372, 5.694], [1.259, 4.366, 6.778], [3.777, 0.804, 6.779], [1.259, 0.811, 6.82], [3.776, 4.371, 6.819], [2.522, 3.641, 6.848], [2.514, 0.08, 6.848], [5.04, 0.08, 6.849], [5.031, 3.641, 6.847], [3.784, 2.179, 8.952], [1.264, 5.742, 8.952], [1.253, 1.325, 12.785], [3.77, 4.888, 12.794], [3.775, 1.283, 16.309], [1.259, 4.835, 16.312], [1.259, 1.35, 19.835], [3.771, 4.909, 19.838]]}}], "run_times": ["structure search with the learned potential PET-MAD, 2 runs (106 to 161 atoms): 478 to 1,710 s each on 16 vCPUs (AMD EPYC).", "r²SCAN relaxation in our DFT code, 2 runs (106 to 161 atoms): 88 to 458 s each on 16 vCPUs (AMD EPYC).", "r²SCAN single point in our DFT code (161 atoms): 193 s on 16 vCPUs (AMD EPYC).", "r²SCAN single point in our DFT code (106 atoms): 51 s on 16 vCPUs (AMD EPYC)."]}